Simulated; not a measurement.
{"formula": "Li4CoH6", "space_group": "P4/mnc", "property": "magnetic moments under pressure", "method": {"name": "r²SCAN, from cells of slightly less and more volume with the shape and atoms relaxed, at 0 K", "program": "dft", "known_error": "In our tests of r²SCAN on three strongly magnetic metals, the net moment's fall with pressure was within 12% of the measured one in two of them, but three times too small in YFe₂, and in 29 crystals whose d ln m/d ln V was 1 or more, another meta-GGA found no magnetic order in half, and typically differed by a factor of two in the rest."}, "notes": ["The remaining notes are on the crystal's structure and ground state.", "r²SCAN can give a metal moments that are too large, or that the real one lacks, and can choose the wrong order.", "r²SCAN puts the magnetic metals Cr, Fe and Co too low in energy beside many of their compounds, so this crystal's energy above the hull may be too high."], "caution": "Some of these results are doubtful; see the notes after them.", "values": {"log_moment_slope_with_log_volume": -0.01, "hydrostatic_bulk_modulus_GPa": 31.0}, "structure": {"cell": {"a": 5.639, "c": 5.733}, "sites": [["Li", "8g", 0.2, 0.7, 0.25], ["Co", "2a", 0, 0, 0], ["H", "4e", 0, 0, 0.2771], ["H", "8h", 0.0566, 0.2791, 0]], "relaxed_in": "r²SCAN", "starting_structure": "a calculated one from the Alexandria database"}, "ground_state": {"method": "r²SCAN", "program": "dft", "energy_above_hull_meV_per_atom": 36, "magnetic_order": "antiferromagnetic", "kind_of_order_is_decided_in_this_method": false}, "notes_on_the_results": {"notes": ["With 2% less and more volume (steps of 0.02 in ln V), and the shape and atoms relaxed, in the same magnetic order, the pressure changes by +0.65 and −0.59 GPa, which is a bulk modulus of 31.0 GPa. Each 1% of volume changes a by 0.36% and c by 0.28%.", "The integral of the spin density's size, which is 0.09 μB per atom, changes by −0.01% when squeezed and by −0.03% when stretched, so d ln m/d ln V is −0.01.", "Its elastic constants didn't settle whether the structure is mechanically stable, and these results are for it with its symmetry kept.", "The remaining notes are on the crystal's structure and ground state.", "The magnetic order is undecided, since the lowest states are too close to rank with confidence.", "The ground state's Fermi level lies about 1.0 eV above a gap of about 1.6 eV, with 2 electrons between them for every 22 atoms."]}, "run_times": {"this_property": ["r²SCAN relaxation in a fixed cell, 5 runs (22 atoms, 490 k-points, spin-polarised): from 13 s to 33 s (both of those: 3 steps) on 16 vCPUs, summing to 1.8 min."]}}